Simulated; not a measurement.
{"formula": "CaCuSn", "space_group": "Pnma", "property": "optical response and colour of a metal", "method": {"name": "r²SCAN", "program": "dft", "known_error": "In our tests on 21 metals, its reflectance near 633 nm missed the measured one by 4 percentage points in the median, but by 19 to 28 in copper, TiN and AuAl₂, and in an earlier test by 38 in VN."}, "notes": ["The spectrum is that of independent particles, without local fields or spin–orbit coupling. The free electrons' damping isn't calculated, but taken as 0.1 eV. The transitions between bands are smeared by 0.1 eV, and their lifetimes, which would smooth peaks and dips, are left out.", "A reflectance is a flat surface's at normal incidence, and the colour is that of its mirror reflection in daylight. They and ε are means over polarisations. The film is free-standing and has that mean ε, and the sunlight is AM1.5G. The sphere is far smaller than the wavelength, and a value for a range is a mean over photon energy. The dip is the lowest clear local minimum from 390 to 750 nm, and its place is only rough.", "r²SCAN puts the filled d bands of Cu too high, so any transitions from them begin too low, in a true metal by some tenths of an eV.", "The lowest plasmon is taken as the first energy at which ε₁ rises through zero with an ε₂ under 2, or under 5 if that zero is sharp. The strongest peak of energy loss can lie far higher. Over 8 eV ε₁ often grazes zero, so the plasmon can be many eV wide, and another zero could have counted. Its energy hasn't been tested against measurement."], "structure": {"cell": {"a": 7.376, "b": 4.555, "c": 7.861}, "sites": [["Ca", "4c", 0.0075, 0.25, 0.2028], ["Cu", "4c", 0.3098, 0.25, 0.9155], ["Sn", "4c", 0.1926, 0.25, 0.5878]], "relaxed_in": "r²SCAN", "starting_structure": "a calculated one from the Alexandria database"}, "values": {"unscreened_plasma_energy_of_free_electrons_eV": 3.86, "least_unscreened_plasma_energy_over_polarisations_eV": 3.13, "polarisation_of_plasmon_and_onset": "along b", "lowest_plasmon_eV": 12.67, "interband_onset_eV": null, "reflectance_percent": {"450 nm": 53, "550 nm": 52, "633 nm": 44, "650 nm": 43}, "permittivity_at_633_nm": {"ε1": 8.3, "ε2": 16}, "dip_in_reflectance": {"wavelength_nm": 740, "reflectance_percent": 36}, "interband_ε2": {"0.5 eV": 28, "0.75 eV": 22, "1 eV": 19, "1.25 eV": 12, "1.5 eV": 11, "2 eV": 17, "3 eV": 10, "5 eV": 6.2}, "colour_CIELAB": {"L*": 77, "a*": -5, "b*": -2, "C*": 5}, "sunlight_absorbed_by_an_opaque_piece_percent": 48, "daylight_through_a_10_nm_film_percent": 24, "width_of_hyperbolic_range_eV": 0.0, "absorption_of_a_small_sphere_in_water_um2_per_um3": {"400 to 700 nm": 16, "700 to 1350 nm": 9.0}, "mean_interband_ε2_from_800_to_2500_nm": 18}, "ground_state": {"method": "r²SCAN", "program": "dft", "energy_above_hull_meV_per_atom": 7, "magnetic_order": "none"}, "notes_on_the_results": {"notes": ["The free electrons' plasma energy is 3.86 eV (3.1 along a, 4.7 along b and 3.6 along c). The plasmon is given for light polarised along b, where the crystal conducts best. That polarisation's ε₁ first rises through zero at 1.60 eV, but with an ε₂ of 5.8 that is too damped to count as a plasmon. The lowest zero that is sharp, or has little loss, is the plasmon at 12.67 eV.", "Up to 8 eV, the mean ε₂ of the transitions between bands has a local peak of 19 at 2.2 eV. For light polarised along b, the ε₂ of the transitions between bands is already over 1 at 0.3 eV, the lowest energy that is looked at, so no onset is given. A clear window, in which it stays under 1 just above the plasmon, is looked for only where the plasmon lies under 5 eV.", "At 633 nm, by axis, ε is 3.9 + 27i along a, 11 + 9.9i along b and 10 + 12i along c. Depending on the polarisation, it reflects 56% along a, 37% along b and 40% along c, a contrast of 19 points.", "Between 0.5 and 5 eV, a small sphere of it in water absorbs with its most prominent peak at 1.53 eV, where its cross-section for each volume is 16 μm² per μm³ and ε is −2.2 + 6.2i for the polarisation that absorbs most. By 5 eV that cross-section has risen further, to 83. The sphere's plasmon needs ε₁ near −3.5 and a small ε₂.", "From 3.07 eV to 3.85 eV, ε₁ is negative for one polarisation and positive for another, and that is the widest of several such stretches. But to count as hyperbolic it has to be larger in size than ε₂ in both, and no such range is 0.05 eV wide. Within that stretch it comes nearest at 3.36 eV, where ε is 1.3 + 9.0i along a, 1.8 + 10i along b and −2.7 + 9.2i along c."]}, "run_times": {"this_property": ["r²SCAN single point with independent-particle optics (12 atoms, 224 k-points, 112-point k-mesh for the optics, 183 bands, k·p interpolation between the k-points): 2.9 min on 4 vCPUs (Intel Xeon)."]}}